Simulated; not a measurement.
{"formula": "KNaNbOF5", "space_group": "Pna2_1", "property": "elastic stiffness", "method": {"name": "r²SCAN, from the stresses under strains of about 1% with the atoms relaxed, at 0 K", "program": "dft", "known_error": "In our tests of r²SCAN on semiconductors and insulators without moments, the bulk modulus was typically 6% from the measured one (167 crystals), and the shear modulus 4%, mostly too high (57)."}, "notes": ["The constants are the independent ones, in Voigt's notation, with x along a and y in the plane of a and b.", "The first three moduli are a polycrystal's, as Hill's means of Reuss's and Voigt's bounds, and they give the sound speeds and the Debye temperature. The hydrostatic bulk modulus is a single crystal's, in the limit of zero pressure. The minimum conductivity is Cahill's estimate of what vibrations alone would carry in the same solid fully disordered, at high temperature, and isn't the crystal's.", "An elastically stable crystal can still have unstable vibrations.", "The remaining notes are on the crystal's structure and ground state.", "In a wide-gap oxide of Ti, V, Nb, Ta, Mo or W, the gap in r²SCAN is typically 0 to 15% below the measured edge of absorption, by our tests."], "structure": {"cell": {"a": 11.837, "b": 5.884, "c": 8.143}, "sites": [["K", "4a", 0.0402, 0.0331, 0], ["Na", "4a", 0.1374, 0.5508, 0.246], ["Nb", "4a", 0.1519, 0.5412, 0.7394], ["O", "4a", 0.2209, 0.902, 0.199], ["F", "4a", 0.003, 0.2842, 0.2762], ["F", "4a", 0.0467, 0.285, 0.705], ["F", "4a", 0.126, 0.647, 0.5152], ["F", "4a", 0.1396, 0.4641, 0.9727], ["F", "4a", 0.2116, 0.837, 0.8019]], "relaxed_in": "r²SCAN", "starting_structure": "a measured one from the Crystallography Open Database"}, "values": {"bulk_modulus_GPa": 30.0, "shear_modulus_GPa": 15.5, "young_modulus_GPa": 39.7, "poisson_ratio": 0.28, "elastically_stable": true, "elastic_constants_GPa": {"C11": 45.0, "C12": 26.9, "C13": 10.4, "C22": 48.3, "C23": 19.8, "C33": 64.4, "C44": 18.0, "C55": 10.3, "C66": 21.5}, "density_g_per_cm3": 3.11, "hydrostatic_bulk_modulus_GPa": 29.7, "bulk_modulus_bounds_GPa": [29.7, 30.2], "shear_modulus_bounds_GPa": [14.4, 16.7], "universal_anisotropy_index": 0.81, "bulk_over_shear_modulus": 1.93, "young_moduli_along_x_y_z_GPa": [30.0, 29.2, 56.3], "linear_compressibilities_along_x_y_z_per_TPa": [15.0, 7.99, 10.7], "longitudinal_sound_speed_km_per_s": 4.03, "transverse_sound_speed_km_per_s": 2.23, "mean_sound_speed_km_per_s": 2.49, "debye_temperature_K": 295, "minimum_lattice_thermal_conductivity_W_per_m_K": 0.75}, "ground_state": {"method": "r²SCAN", "program": "dft", "energy_above_hull_meV_per_atom": 4, "magnetic_order": "none"}, "run_times": {"this_property": ["r²SCAN relaxation in a fixed cell for the elastic constants, 5 runs (36 atoms, 36 k-points): from 68 s (4 steps) to 4.9 min (5 steps) on 4 vCPUs (Intel Xeon), summing to 16 min.", "r²SCAN relaxation in a fixed cell for the elastic constants, 2 runs (36 atoms, 36 k-points): 5 s (5 steps) and 5 s (6 steps) on one H100 GPU.", "Together these used 66 vCPU-minutes and 10 s of an H100."]}}